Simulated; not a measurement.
{"formula": "InBi", "space_group": "P4/nmm", "property": "dilute substitutional solute", "of": {"solute": "Mg"}, "method": {"name": "r²SCAN+rVV10 supercell, relaxed in a fixed cell and corrected for its strain", "program": "dft", "known_error": "In pure non-magnetic metals, plain r²SCAN missed 22 measured heats of solution by 0.13 eV on average and up to 0.5, 32 changes of volume by 0.6 Å³ and up to 3.8, with transition metals' the worst, and 18 bindings with a vacancy by 0.07 eV and up to 0.2, and all three heats at saturation were 0.3 to 0.7 eV too high; no compound was checked."}, "notes": ["One atom of Mg took the place of one of In or Bi in a supercell of 48 atoms that repeats every 9.7 Å, and the atoms were relaxed in the fixed cell. Each of two unlike sites was calculated.", "The values leave out spin–orbit coupling.", "The remaining notes are on the crystal's structure and ground state.", "A real form can lie above another if it is made at high pressure or temperature. DFT can also misrank two forms, as r²SCAN puts rutile above anatase, and hcp Co above bcc."], "caution": "The crystal's structure or ground state is in some doubt; see the notes after the results.", "structure": {"origin_choice": 2, "cell": {"a": 4.863, "c": 5.157}, "sites": [["In", "2a", 0.75, 0.25, 0], ["Bi", "2c", 0.25, 0.25, 0.3667]], "relaxed_in": "r²SCAN+rVV10", "starting_structure": "a measured one from the Crystallography Open Database"}, "values": {"replaces": "In", "heat_of_solution_from_its_element_eV": -0.13, "chemical_potential_of_the_replaced_atom_for_that_heat_from_its_element_eV": -0.05, "heat_of_solution_at_saturation_eV": 0.38, "change_of_volume_Å3_per_solute_atom": -2.0}, "ground_state": {"method": "r²SCAN+rVV10", "program": "dft", "energy_above_hull_meV_per_atom": 12, "magnetic_order": "none"}, "notes_on_the_results": {"notes": ["Its heat of solution on In is −0.13 eV, counted from hcp Mg (space group P6_3/mmc), so dissolving it gives off heat. That is for the growth of the host that favours the solute most, with a chemical potential, counted from the element at 0 K, of −0.05 eV for In, in equilibrium with elemental Bi. The heat would be 0.42 eV on Bi, in the growth that favours each. So those differences needn't be site preferences. The Mg prefers the site of In to that of Bi by 0.61 eV where the host is grown poorest in In, and the site of In to that of Bi by 0.50 eV where it is poorest in Bi. At saturation the heat on In is 0.38 eV, with chemical potentials, counted from the elements at 0 K, of −0.52 eV for Mg and −0.05 eV for In, in equilibrium with elemental Bi and solid Mg₃Bi₂ from the Materials Project. The higher the heat at saturation, the less dissolves.", "With the Mg on In, relaxing moves the nearest atoms: 4 Bi by 0.01 Å inwards; 4 In by 0.06 Å inwards. The Mg stays on the site, and as nearest neighbours has 4 Bi at 3.07 Å and 4 In at 3.38 Å. By the cell's stress and the host's bulk modulus, each atom of Mg would shrink the crystal by 2.0 Å³, or 7% of a mean atom's volume. This state has no moments, and no run started with one on the solute.", "On Bi the Mg would change the volume by −8.1 Å³, and has 8 In at 3.20 to 3.75 Å and 4 Bi at 3.40 Å.", "No site between the atoms was calculated. Each cell was relaxed again after the Mg had been pushed 0.3 Å off its place, so that no symmetry could hold it. That gained no more than 0.02 eV. A lower form may still have been missed. Zero-point motion and the entropy of vibrations are left out.", "The remaining notes are on the crystal's structure and ground state.", "Its cell's c ends 8% longer than in the measured structure from which it began, which is beyond the usual error.", "The crystal lies 12 meV per atom above another structure of this formula, one from the Materials Project in space group F-43m.", "Spin–orbit coupling takes the ground state's density of states at the Fermi level from 0.23 to 0.16 per eV per atom."]}, "run_times": {"this_property": ["Choice of a supercell: 4 s on 16 vCPUs (AMD EPYC).", "r²SCAN+rVV10 single point (4 atoms, 1,200 k-points): 11 s on 4 vCPUs (AMD EPYC).", "r²SCAN+rVV10 single point, 2 runs (4 atoms, 1,200 k-points): 13 to 14 s each on 4 vCPUs (AMD EPYC).", "r²SCAN+rVV10 single point, 2 runs (48 atoms, 100 k-points): 76 to 90 s each on 16 vCPUs (AMD EPYC).", "r²SCAN+rVV10 relaxation in a fixed cell, 6 runs (48 atoms, 18 k-points): from 34 s (4 steps) to 93 s (6 steps) on 16 vCPUs (AMD EPYC), summing to 5.8 min.", "Together these used 2.3 vCPU-hours.", "Its runs, timed or not, include those on the perfect crystal, but not any shared ones behind its elements' energies and its competing phases."]}}